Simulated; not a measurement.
{"formula": "Cs2CuVS4", "space_group": "Fddd", "property": "relaxed structure and formation energy", "method": {"name": "r²SCAN+rVV10", "program": "dft"}, "notes": ["A learned potential took the relaxation's first steps, and DFT finished it. No distortion of lower symmetry was looked for, except any that an order of spins or orbitals brings, so the crystal may be unstable against one.", "The hull is built from a list of measured and predicted phases of these elements, in the same method. Most of those were relaxed by a learned potential and then loosely by DFT, which in a few left the potential's cell as it was.", "In our tests the cohesive energies of 22 transition metals missed by 0.4 eV per atom on average, and a compound carries its elements' errors in proportion.", "The formation energy is relative to bcc Cs, fcc Cu, bcc V and orthorhombic S₈.", "r²SCAN+rVV10 puts Cu's and Ag's filled d levels too high, so such a compound's gap is typically 0.6 to 1.1 eV too narrow, and can close."], "structure": {"origin_choice": 2, "cell": {"a": 5.432, "b": 13.901, "c": 24.212}, "sites": [["Cs", "16g", 0.125, 0.125, 0.4472], ["Cu", "8a", 0.125, 0.125, 0.125], ["V", "8b", 0.125, 0.125, 0.625], ["S", "32h", 0.1074, 0.2851, 0.9262]], "relaxed_in": "r²SCAN+rVV10", "before_relaxation": {"source": "a calculated one, made by putting other elements into a structure from the Materials Project or the Crystallography Open Database and relaxing it with the learned potential PET-OMat", "space_group": "Fddd", "origin_choice": 2, "cell": {"a": 5.476, "b": 14.291, "c": 25.042}, "sites": [["Cs", "16g", 0.125, 0.125, 0.4484], ["Cu", "8a", 0.125, 0.125, 0.125], ["V", "8b", 0.125, 0.125, 0.625], ["S", "32h", 0.1062, 0.2868, 0.925]]}}, "values": {"formation_energy_eV_per_atom": -1.25, "energy_above_hull_meV_per_atom": 0, "cohesive_energy_eV_per_atom": 4.12, "band_gap_eV": 1.43, "gap_is_direct": false, "least_direct_gap_eV": 1.72, "density_g_per_cm3": 3.69, "volume_Å3_per_atom": 28.57, "magnetic_order": "none", "dimensions_of_bonding": 3, "is_polar": false, "nearest_neighbours_Å": {"V–S": 2.17, "Cu–S": 2.28, "Cs–S": 3.48}, "neighbours": {"Cs": "8 S at 3.48 to 3.73 Å", "Cu": "4 S at 2.28 Å and 2 V at 2.72 Å [CuS₄ tetrahedron, angles 101 to 114°]", "V": "4 S at 2.17 Å and 2 Cu at 2.72 Å [VS₄ tetrahedron]", "S": "1 V at 2.17 Å, 1 Cu at 2.28 Å (V–S–Cu 75°) and 4 Cs at 3.48 to 3.73 Å"}, "lowest_mixture_of_other_formulas": [{"formula": "Cs3VS4", "space_group": "Pnma", "share_of_atoms": 0.5, "formation_energy_eV_per_atom": -1.453, "structure_is_from": "the Materials Project"}, {"formula": "CsCu2VS4", "space_group": "Ama2", "share_of_atoms": 0.5, "formation_energy_eV_per_atom": -1.002, "structure_is_from": "our own calculations"}], "energy_above_that_mixture_meV_per_atom": -23}, "notes_on_the_results": {"notes": ["Through its 4 S, Cu shares edges with 2 V. Through its 4 S, V shares edges with 2 Cu. That count leaves out Cs.", "Another structure of this formula, one from Alexandria in space group Fddd too but with its atoms arranged differently, lies 7 meV per atom above the crystal.", "The relaxed crystal is itself among the listed phases, one from our own calculations.", "No moments survive from a start with parallel spins.", "The band gap is indirect, from a point near k = (0.56, 0, 0.11) to Γ. The least direct gap lies at a point near k = (0.58, 0, 0.06). Here k is in the reciprocal axes of the conventional cell."], "on_the_method": {"known_error": "On compounds with a large volume per atom in our tests, it missed measured formation enthalpies by 0.06 eV per atom and volumes by 1.7% on average. Its competing phases and elements may have used any of our builds. Put on one zero, their energies agreed within 0.13 meV per atom in nine of ten, but about one magnetic run in fifty ended in another state."}}, "run_times": {"relaxation_and_ground_state": ["The learned potential PET-OMat, first guess at the structure, which DFT may not use (16 atoms): 8 s on 4 vCPUs (Intel Xeon).", "r²SCAN+rVV10 single point, 2 runs (16 atoms): 35 s (80 k-points) and 37 s (20 k-points, spin-polarised) on 4 vCPUs (Intel Xeon).", "r²SCAN+rVV10 relaxation (16 atoms, 20 k-points, 5 steps): 23 s on 16 vCPUs (Intel Xeon).", "r²SCAN+rVV10 single point with band energies, 3 runs (16 atoms, 20 k-points): from 9 s (bands at 21 k-points) to 18 s (bands at 64 k-points) on 16 vCPUs (Intel Xeon), summing to 37 s.", "Together these used 21 vCPU-minutes."]}}